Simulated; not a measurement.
{"material": "Si₀.₂₅Ge₀.₇₅/Si₀.₄₀₆₂₅Ge₀.₅₉₃₇₅ on Si₀.₂₅Ge₀.₇₅(001)", "family": "junctions of silicon, germanium and tin", "design": {"substrate": "Si0.25Ge0.75", "face": "001", "first": "Si0.25Ge0.75", "second": "Si0.40625Ge0.59375"}, "junction": "Si₀.₂₅Ge₀.₇₅/Si₀.₄₀₆₂₅Ge₀.₅₉₃₇₅ on Si₀.₂₅Ge₀.₇₅(001)", "substrate": "Si0.25Ge0.75", "face": "001", "method": "VASP. Each layer is strained to the substrate's lattice and relaxed in r²SCAN+rVV10. Its band edges are HSE06's, plus the shift that spin–orbit coupling gives the valence edge in r²SCAN. A superlattice of the two, relaxed in r²SCAN, lines them up. An alloy's conduction edge is the centre of its lowest unfolded valley. Its valence edge comes from the centre of its cell's three top levels, split again by the standard three-band formula, with its parents' calculated splitting under this strain and the cell's own strength of spin–orbit coupling.", "check_against_measurements": {"summary": "Against 19 measured junctions on (001), the barrier for holes missed by 0.10 eV on average, which passed narrowly. Most were measured by only one laboratory each, 17 have pure silicon as one side, and only three differ in tin, by up to 10%. The four barriers for electrons all join silicon to alloys with at most 35% germanium, so those in germanium-rich or tin alloys are unchecked, as are junctions of germanium with its tin alloys, the (110) face and the gaps.", "properties": {"barrier for holes": {"bar": "met", "least_change_taken_as_resolved": "0.2 eV"}, "barrier for electrons": {"bar": "missed, with only four measured junctions against the six needed, though those were 0.05 eV off on average", "least_change_taken_as_resolved": "0.2 eV"}}}, "limits": "The atoms are at rest and the interfaces abrupt. Each layer is taken as coherent and uniform, whether or not it could be grown so. This method's gaps are mostly too small, by up to about 0.3 eV in cubic III–V compounds, 0.5 in cubic II–VI ones and 0.9 in ZnO, so it can close a narrow gap that is really open. Against the centre of the top levels in cells of 256 atoms, in r²SCAN without spin–orbit coupling, an alloy's valence edge was mostly within 0.04 eV, but up to 0.12 too low in alloys of very unlike anions, whose highest, partly localised level lay up to 0.18 above it. The small cell also mixes the valleys, so the conduction edge can lie 0.3 eV above the cell's lowest level, and is then uncertain by about 0.1.", "definition": "A barrier is the step in energy that a carrier meets in passing from the first layer into the second, as the mean of the superlattice's two interfaces. For electrons it is the second layer's conduction edge less the first's, and for holes the first layer's valence edge less the second's.", "barriers_eV": {"HSE06": {"electrons": -0.167, "holes": 0.068}, "HSE06 with spin–orbit coupling": {"electrons": -0.167, "holes": 0.102}}, "alignment_as_calculated": "of type II, with electrons in the second layer and holes in the first, whose edges lie 0.76 eV apart, though its smaller barrier is near enough to zero for the method's error to change the type", "first_layer": {"material": "Si0.25Ge0.75", "cell": "one special quasirandom structure of 32 atoms", "unstrained_a_by_Vegards_law_A": 5.596, "mean_strain_in_plane_percent": 0.0, "strain_along_growth_axis_percent": -0.19, "mean_tensile_stress_in_plane_GPa": 0.2, "mean_bond_lengths_A": {"Ge–Ge": 2.441, "Si–Ge": 2.403, "Si–Si": 2.367}, "band_gap_eV": {"HSE06": 1.003, "HSE06 with spin–orbit coupling": 0.925}, "HSE06_valleys_above_conduction_edge_eV": {"Δ": [0.05, 0.04, 0.0], "X": [0.18, 0.15, 0.09], "L": [0.11, 0.12, 0.1, 0.13], "Γ": [0.69]}, "splitting_of_top_two_valence_bands_from_its_parents_under_this_strain_eV": 0.0, "small_cells_own_highest_level_above_the_valence_edge_eV": 0.003, "structure_before_relaxing": {"cell_A": [[7.914, 0.0, 0.0], [0.0, 7.914, 0.0], [0.0, 0.0, 11.192]], "symbols": ["Ge", "Ge", "Ge", "Ge", "Si", "Ge", "Ge", "Ge", "Ge", "Ge", "Ge", "Ge", "Si", "Si", "Ge", "Ge", "Ge", "Ge", "Ge", "Si", "Ge", "Ge", "Ge", "Ge", "Ge", "Ge", "Si", "Ge", "Si", "Ge", "Si", "Si"], "positions_A": [[0.0, 0.0, 0.7], [1.978, 0.0, 2.098], [1.978, 1.978, 3.498], [0.0, 1.978, 4.896], [0.0, 0.0, 6.296], [1.978, 0.0, 7.694], [1.978, 1.978, 9.094], [0.0, 1.978, 10.492], [0.0, 3.957, 0.7], [1.978, 3.957, 2.098], [1.978, 5.935, 3.498], [0.0, 5.935, 4.896], [0.0, 3.957, 6.296], [1.978, 3.957, 7.694], [1.978, 5.935, 9.094], [0.0, 5.935, 10.492], [3.957, 0.0, 0.7], [5.935, 0.0, 2.098], [5.935, 1.978, 3.498], [3.957, 1.978, 4.896], [3.957, 0.0, 6.296], [5.935, 0.0, 7.694], [5.935, 1.978, 9.094], [3.957, 1.978, 10.492], [3.957, 3.957, 0.7], [5.935, 3.957, 2.098], [5.935, 5.935, 3.498], [3.957, 5.935, 4.896], [3.957, 3.957, 6.296], [5.935, 3.957, 7.694], [5.935, 5.935, 9.094], [3.957, 5.935, 10.492]]}, "structure_after_relaxing": {"cell_A": [[7.914, 0.0, 0.0], [0.0, 7.914, 0.0], [0.0, 0.0, 11.171]], "symbols": ["Ge", "Ge", "Ge", "Ge", "Si", "Ge", "Ge", "Ge", "Ge", "Ge", "Ge", "Ge", "Si", "Si", "Ge", "Ge", "Ge", "Ge", "Ge", "Si", "Ge", "Ge", "Ge", "Ge", "Ge", "Ge", "Si", "Ge", "Si", "Ge", "Si", "Si"], "positions_A": [[-0.004, -0.005, 0.7], [1.989, -0.004, 2.1], [2.006, 1.983, 3.525], [-0.0, 1.983, 4.945], [-0.008, -0.012, 6.29], [1.959, -0.006, 7.651], [1.974, 2.008, 9.035], [-0.0, 1.987, 10.468], [-0.008, 3.963, 0.706], [1.984, 3.962, 2.094], [1.974, 5.932, 3.51], [-0.024, 5.93, 4.917], [0.017, 3.968, 6.311], [1.984, 3.962, 7.631], [2.005, 5.904, 9.051], [-0.023, 5.928, 10.438], [3.963, -0.035, 0.668], [5.927, -0.027, 2.13], [5.909, 1.987, 3.533], [3.957, 2.009, 4.921], [3.965, 0.02, 6.262], [5.955, -0.028, 7.68], [5.94, 1.983, 9.057], [3.958, 1.982, 10.46], [3.967, 3.992, 0.674], [5.931, 3.985, 2.125], [5.938, 5.928, 3.517], [3.979, 5.905, 4.894], [3.938, 3.94, 6.284], [5.928, 3.983, 7.657], [5.91, 5.93, 9.072], [3.979, 5.932, 10.431]]}}, "second_layer": {"material": "Si0.40625Ge0.59375", "cell": "one special quasirandom structure of 32 atoms", "unstrained_a_by_Vegards_law_A": 5.561, "mean_strain_in_plane_percent": 0.63, "strain_along_growth_axis_percent": -0.69, "mean_tensile_stress_in_plane_GPa": 1.2, "mean_bond_lengths_A": {"Ge–Ge": 2.446, "Si–Ge": 2.403, "Si–Si": 2.372}, "band_gap_eV": {"HSE06": 0.904, "HSE06 with spin–orbit coupling": 0.86}, "HSE06_valleys_above_conduction_edge_eV": {"Δ": [0.15, 0.15, 0.0], "X": [0.28, 0.26, 0.12], "L": [0.35, 0.35, 0.36, 0.35], "Γ": [1.17]}, "splitting_of_top_two_valence_bands_from_its_parents_under_this_strain_eV": 0.061, "small_cells_own_highest_level_above_the_valence_edge_eV": -0.001, "structure_before_relaxing": {"cell_A": [[7.914, 0.0, 0.0], [0.0, 7.914, 0.0], [0.0, 0.0, 11.057]], "symbols": ["Si", "Si", "Ge", "Ge", "Ge", "Si", "Si", "Ge", "Ge", "Ge", "Ge", "Ge", "Ge", "Si", "Ge", "Ge", "Si", "Ge", "Si", "Ge", "Ge", "Si", "Ge", "Si", "Si", "Ge", "Ge", "Si", "Ge", "Ge", "Si", "Si"], "positions_A": [[0.0, 0.0, 0.691], [1.978, 0.0, 2.073], [1.978, 1.978, 3.455], [0.0, 1.978, 4.837], [0.0, 0.0, 6.219], [1.978, 0.0, 7.601], [1.978, 1.978, 8.983], [0.0, 1.978, 10.366], [0.0, 3.957, 0.691], [1.978, 3.957, 2.073], [1.978, 5.935, 3.455], [0.0, 5.935, 4.837], [0.0, 3.957, 6.219], [1.978, 3.957, 7.601], [1.978, 5.935, 8.983], [0.0, 5.935, 10.366], [3.957, 0.0, 0.691], [5.935, 0.0, 2.073], [5.935, 1.978, 3.455], [3.957, 1.978, 4.837], [3.957, 0.0, 6.219], [5.935, 0.0, 7.601], [5.935, 1.978, 8.983], [3.957, 1.978, 10.366], [3.957, 3.957, 0.691], [5.935, 3.957, 2.073], [5.935, 5.935, 3.455], [3.957, 5.935, 4.837], [3.957, 3.957, 6.219], [5.935, 3.957, 7.601], [5.935, 5.935, 8.983], [3.957, 5.935, 10.366]]}, "structure_after_relaxing": {"cell_A": [[7.914, 0.0, 0.0], [0.0, 7.914, 0.0], [0.0, 0.0, 11.045]], "symbols": ["Si", "Si", "Ge", "Ge", "Ge", "Si", "Si", "Ge", "Ge", "Ge", "Ge", "Ge", "Ge", "Si", "Ge", "Ge", "Si", "Ge", "Si", "Ge", "Ge", "Si", "Ge", "Si", "Si", "Ge", "Ge", "Si", "Ge", "Ge", "Si", "Si"], "positions_A": [[0.025, -0.0, 0.704], [1.99, -0.007, 2.016], [1.986, 1.945, 3.412], [-0.023, 1.969, 4.816], [-0.004, 0.004, 6.277], [1.995, 0.024, 7.62], [2.015, 1.974, 8.964], [0.035, 1.944, 10.342], [-0.005, 3.957, 0.678], [2.015, 3.966, 2.038], [2.013, 5.972, 3.434], [0.014, 5.944, 4.842], [0.027, 3.951, 6.246], [1.991, 3.932, 7.624], [2.008, 5.939, 8.968], [-0.023, 5.97, 10.348], [3.932, 0.004, 0.658], [5.925, 0.026, 2.038], [5.927, 1.973, 3.439], [3.98, 1.965, 4.821], [3.96, -0.025, 6.24], [5.918, -0.028, 7.627], [5.901, 1.945, 8.992], [3.925, 1.972, 10.364], [3.96, 3.954, 0.633], [5.896, 3.93, 2.061], [5.904, 5.94, 3.464], [3.946, 5.947, 4.843], [3.93, 3.978, 6.21], [5.923, 3.987, 7.631], [5.905, 5.969, 8.998], [3.976, 5.944, 10.369]]}}, "superlattice_before_relaxing": {"cell_A": [[7.914, 0.0, 0.0], [0.0, 7.914, 0.0], [0.0, 0.0, 33.324]], "symbols": ["Ge", "Ge", "Ge", "Ge", "Si", "Ge", "Ge", "Ge", "Ge", "Ge", "Ge", "Ge", "Si", "Si", "Ge", "Ge", "Ge", "Ge", "Ge", "Si", "Ge", "Ge", "Ge", "Ge", "Ge", "Ge", "Si", "Ge", "Si", "Ge", "Si", "Si", "Ge", "Ge", "Ge", "Ge", "Ge", "Ge", "Ge", "Ge", "Ge", "Ge", "Ge", "Si", "Ge", "Ge", "Si", "Ge", "Si", "Si", "Ge", "Ge", "Ge", "Si", "Si", "Ge", "Ge", "Ge", "Ge", "Ge", "Ge", "Si", "Ge", "Ge", "Si", "Ge", "Si", "Ge", "Ge", "Si", "Ge", "Si", "Si", "Ge", "Ge", "Si", "Ge", "Ge", "Si", "Si", "Si", "Si", "Ge", "Ge", "Ge", "Ge", "Ge", "Ge", "Si", "Ge", "Si", "Ge", "Si", "Ge", "Ge", "Si"], "positions_A": [[7.91, 7.909, 0.7], [1.989, 7.91, 2.1], [2.006, 1.983, 3.525], [7.913, 1.983, 4.945], [7.906, 7.902, 6.29], [1.959, 7.908, 7.651], [1.974, 2.008, 9.035], [7.914, 1.987, 10.468], [7.906, 3.963, 0.706], [1.984, 3.962, 2.094], [1.974, 5.932, 3.51], [7.89, 5.93, 4.917], [0.017, 3.968, 6.311], [1.984, 3.962, 7.631], [2.005, 5.904, 9.051], [7.891, 5.928, 10.438], [3.963, 7.879, 0.668], [5.927, 7.887, 2.13], [5.909, 1.987, 3.533], [3.957, 2.009, 4.921], [3.965, 0.02, 6.262], [5.955, 7.886, 7.68], [5.94, 1.983, 9.057], [3.958, 1.982, 10.46], [3.967, 3.992, 0.674], [5.931, 3.985, 2.125], [5.938, 5.928, 3.517], [3.979, 5.905, 4.894], [3.938, 3.94, 6.284], [5.928, 3.983, 7.657], [5.91, 5.93, 9.072], [3.979, 5.932, 10.431], [7.91, 7.909, 11.871], [1.989, 7.91, 13.271], [2.006, 1.983, 14.697], [7.913, 1.983, 16.116], [7.906, 3.963, 11.877], [1.984, 3.962, 13.265], [1.974, 5.932, 14.682], [7.89, 5.93, 16.088], [3.963, 7.879, 11.839], [5.927, 7.887, 13.302], [5.909, 1.987, 14.704], [3.957, 2.009, 16.092], [3.967, 3.992, 11.845], [5.931, 3.985, 13.297], [5.938, 5.928, 14.688], [3.979, 5.905, 16.066], [0.025, 7.914, 17.461], [1.99, 7.907, 18.773], [1.986, 1.945, 20.168], [7.891, 1.969, 21.573], [7.91, 0.004, 23.034], [1.995, 0.024, 24.377], [2.015, 1.974, 25.721], [0.035, 1.944, 27.099], [7.909, 3.957, 17.435], [2.015, 3.966, 18.794], [2.013, 5.972, 20.191], [0.014, 5.944, 21.598], [0.027, 3.951, 23.003], [1.991, 3.932, 24.381], [2.008, 5.939, 25.725], [7.891, 5.97, 27.105], [3.932, 0.004, 17.415], [5.925, 0.026, 18.795], [5.927, 1.973, 20.196], [3.98, 1.965, 21.578], [3.96, 7.889, 22.997], [5.918, 7.886, 24.384], [5.901, 1.945, 25.749], [3.925, 1.972, 27.121], [3.96, 3.954, 17.39], [5.896, 3.93, 18.817], [5.904, 5.94, 20.221], [3.946, 5.947, 21.6], [3.93, 3.978, 22.967], [5.923, 3.987, 24.388], [5.905, 5.969, 25.755], [3.976, 5.944, 27.126], [0.025, 7.914, 28.506], [1.99, 7.907, 29.818], [1.986, 1.945, 31.213], [7.891, 1.969, 32.618], [7.909, 3.957, 28.48], [2.015, 3.966, 29.839], [2.013, 5.972, 31.236], [0.014, 5.944, 32.643], [3.932, 0.004, 28.46], [5.925, 0.026, 29.84], [5.927, 1.973, 31.241], [3.98, 1.965, 32.623], [3.96, 3.954, 28.435], [5.896, 3.93, 29.862], [5.904, 5.94, 31.266], [3.946, 5.947, 32.645]]}, "superlattice_after_relaxing": {"cell_A": [[7.914, 0.0, 0.0], [0.0, 7.914, 0.0], [0.0, 0.0, 33.324]], "symbols": ["Ge", "Ge", "Ge", "Ge", "Si", "Ge", "Ge", "Ge", "Ge", "Ge", "Ge", "Ge", "Si", "Si", "Ge", "Ge", "Ge", "Ge", "Ge", "Si", "Ge", "Ge", "Ge", "Ge", "Ge", "Ge", "Si", "Ge", "Si", "Ge", "Si", "Si", "Ge", "Ge", "Ge", "Ge", "Ge", "Ge", "Ge", "Ge", "Ge", "Ge", "Ge", "Si", "Ge", "Ge", "Si", "Ge", "Si", "Si", "Ge", "Ge", "Ge", "Si", "Si", "Ge", "Ge", "Ge", "Ge", "Ge", "Ge", "Si", "Ge", "Ge", "Si", "Ge", "Si", "Ge", "Ge", "Si", "Ge", "Si", "Si", "Ge", "Ge", "Si", "Ge", "Ge", "Si", "Si", "Si", "Si", "Ge", "Ge", "Ge", "Ge", "Ge", "Ge", "Si", "Ge", "Si", "Ge", "Si", "Ge", "Ge", "Si"], "positions_A": [[7.9, 7.925, 0.72], [1.983, 7.927, 2.115], [2.003, 1.987, 3.548], [7.911, 1.986, 4.958], [7.905, 7.9, 6.292], [1.957, 7.908, 7.653], [1.973, 2.013, 9.033], [7.915, 1.992, 10.47], [7.909, 3.948, 0.691], [1.979, 3.947, 2.097], [1.969, 5.93, 3.502], [7.892, 5.927, 4.92], [0.017, 3.97, 6.316], [1.984, 3.963, 7.63], [2.004, 5.901, 9.049], [7.891, 5.923, 10.437], [3.97, 7.888, 0.709], [5.93, 7.89, 2.161], [5.91, 1.996, 3.544], [3.959, 2.013, 4.931], [3.965, 0.018, 6.263], [5.955, 7.885, 7.682], [5.942, 1.985, 9.056], [3.957, 1.987, 10.452], [3.962, 3.982, 0.679], [5.935, 3.984, 2.119], [5.941, 5.921, 3.524], [3.975, 5.902, 4.891], [3.937, 3.943, 6.288], [5.928, 3.986, 7.657], [5.912, 5.928, 9.07], [3.98, 5.927, 10.421], [7.913, 7.907, 11.861], [1.997, 7.903, 13.252], [2.018, 1.972, 14.675], [7.92, 1.944, 16.066], [7.904, 3.966, 11.889], [1.993, 3.968, 13.269], [1.987, 5.942, 14.685], [7.882, 5.97, 16.059], [3.961, 7.877, 11.815], [5.92, 7.885, 13.27], [5.899, 1.963, 14.69], [3.954, 1.971, 16.094], [3.971, 3.995, 11.843], [5.924, 3.985, 13.309], [5.927, 5.95, 14.677], [3.989, 5.942, 16.088], [0.015, 7.911, 17.464], [1.985, 7.912, 18.772], [1.98, 1.941, 20.178], [7.892, 1.967, 21.59], [7.911, 0.001, 23.042], [1.995, 0.023, 24.381], [2.014, 1.974, 25.719], [0.037, 1.944, 27.095], [7.903, 3.959, 17.443], [2.011, 3.959, 18.803], [2.014, 5.973, 20.19], [0.017, 5.944, 21.604], [0.029, 3.953, 23.01], [1.992, 3.931, 24.384], [2.009, 5.938, 25.725], [7.892, 5.971, 27.103], [3.943, 0.027, 17.442], [5.929, 0.027, 18.817], [5.933, 1.972, 20.215], [3.979, 1.963, 21.583], [3.958, 7.888, 23.003], [5.918, 7.884, 24.387], [5.901, 1.944, 25.748], [3.923, 1.971, 27.115], [3.967, 3.929, 17.421], [5.901, 3.928, 18.84], [5.903, 5.94, 20.236], [3.943, 5.948, 21.605], [3.927, 3.979, 22.97], [5.922, 3.988, 24.39], [5.904, 5.969, 25.756], [3.975, 5.944, 27.121], [0.028, 7.915, 28.501], [1.992, 7.906, 29.815], [1.991, 1.947, 31.206], [7.883, 1.971, 32.59], [7.91, 3.957, 28.475], [2.019, 3.967, 29.831], [2.016, 5.97, 31.234], [0.002, 5.945, 32.622], [3.928, 0.004, 28.449], [5.921, 0.029, 29.82], [5.921, 1.971, 31.221], [3.987, 1.965, 32.619], [3.958, 3.954, 28.423], [5.892, 3.929, 29.848], [5.9, 5.944, 31.24], [3.957, 5.948, 32.635]]}, "run_times": ["r²SCAN+rVV10 relaxation of a strained layer in VASP, 2 runs (32 atoms): 1,077 to 1,491 s each on 16 vCPUs (AMD EPYC).", "r²SCAN and HSE06 levels of a strained layer in VASP, 2 runs (32 atoms): 2,513 to 3,359 s each on 16 vCPUs (AMD EPYC).", "r²SCAN levels of a strained layer, without and with spin–orbit coupling, in VASP, 2 runs (32 atoms): 682 to 835 s each on 16 vCPUs (AMD EPYC, Intel Xeon).", "r²SCAN relaxation of the superlattice in VASP (96 atoms): 587 s on 60 vCPUs (AMD EPYC)."]}